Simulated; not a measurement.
{"formula": "Cr3C2", "space_group": "Pnma", "property": "magnetic ground state among collinear orders", "method": {"name": "r²SCAN", "program": "dft", "known_error": "On metals of V to Ni other than oxides and halides in our tests, it told rightly whether a magnet has a net moment or is an antiferromagnet in 82 of 96, made strong magnets' net moments 14% too large on average, and gave moments to 13 of 22 that have no magnetic order. Its competing phases and elements may have used any of our builds. Put on one zero, their energies agreed within 0.13 meV per atom in nine of ten, but about one magnetic run in fifty ended in another state."}, "notes": ["The moments are spins alone, and a site's is that within a sphere whose radius is about 0.4 of its atom's shortest bond.", "A label such as Cr1 counts that element's sites, in the structure's order.", "A crystal with this formula and space group has been made, but this one began from another, predicted structure, and needn't have the same arrangement of atoms.", "r²SCAN puts the magnetic metals Cr, Fe and Co too low in energy beside many of their compounds, so one that has been made can seem unstable, most of all where that element is among its competing phases.", "Plain r²SCAN's moments in the antiferromagnetic metals that we tested were about right where the measured ones are large, but 1 to 2 μB too high where those are about 2 μB or less. Plain r²SCAN also gives moments, small or large, to many metals that have no magnetic order."], "caution": "Some of these results are doubtful; see the notes after them.", "structure": {"cell": {"a": 8.005, "b": 2.786, "c": 7.992}, "sites": [["Cr", "4c", 0.0608, 0.25, 0.135], ["Cr", "4c", 0.2081, 0.25, 0.8174], ["Cr", "4c", 0.3846, 0.25, 0.0697], ["C", "4c", 0.3104, 0.25, 0.4984], ["C", "4c", 0.4673, 0.25, 0.8257]], "relaxed_in": "r²SCAN", "starting_structure": "a calculated one from the Alexandria database"}, "values": {"magnetic_order": "antiferromagnetic", "kind_of_order_is_decided_in_this_method": true, "net_moment_μB_per_formula_unit": 0.0, "site_moments_μB": {"Cr1": [0.87, -0.87], "Cr2": [1.46, -1.46], "Cr3": [1.0, -1.0], "C1": [0.14, -0.14], "C2": [0.03, -0.03]}, "list_of_orders": [{"order": "the ground state's order (spins opposed in none of the Cr2–Cr3 pairs at 2.46 Å, all at 2.53 Å, all of the Cr3–Cr3 pairs at 2.57 Å and all of the Cr1–Cr2 pairs at 2.59 Å)", "energy_meV_per_magnetic_atom": -78}, {"order": "spins opposed in all of the Cr2–Cr3 pairs at 2.46 Å, all at 2.53 Å, all of the Cr3–Cr3 pairs at 2.57 Å and all of the Cr1–Cr2 pairs at 2.59 Å", "energy_meV_per_magnetic_atom": -57}, {"order": "spins opposed in none of the Cr2–Cr3 pairs at 2.46 Å, all at 2.53 Å, none of the Cr3–Cr3 pairs at 2.57 Å and all of the Cr1–Cr2 pairs at 2.59 Å", "energy_meV_per_magnetic_atom": -38}, {"order": "no moments", "energy_meV_per_magnetic_atom": 0}]}, "ground_state": {"method": "r²SCAN", "program": "dft", "energy_above_hull_meV_per_atom": 16}, "notes_on_the_results": {"notes": ["By their coarse meshes of k-points, the list's energies can be several meV off.", "The crystal lies 16 meV per atom above another structure of this formula, a measured one (COD 9009906) in space group Pnma too but with its atoms arranged differently.", "Spins are parallel out to 2.46 Å, and opposed in all of the Cr2–Cr3 pairs at 2.53 Å and in all of the Cr3–Cr3 pairs at 2.57 Å. The spins form alternating (010) layers, 1.4 Å apart.", "This is the lowest state found from 79 collinear starts. The list's distances and energies, per Cr, are from rougher runs with fewer k-points, on one structure close to the final one. With the two compared states relaxed and with the full k-points, this state lies 36 meV per Cr below the state that parallel spins led to. Some spins of a parallel start turned over by themselves, so there is no relaxed parallel state to compare with. The list leaves out further states, from −29 up."]}}